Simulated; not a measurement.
{"material": "amorphous SiO₂/largely crystalline HfO₂ with an oxide layer of Sn, at 3.6×10¹⁴ cations/cm²", "family": "thinner and thicker dipole layers between amorphous silica and largely crystalline hafnia", "design": {"dopant": "Sn", "codopant": null, "share": 50, "cations": 4}, "added_cations_1e14_per_cm2": {"Sn": 3.63}, "method": "Learned potentials made this structure. NEP89 quenched the two films, and PET-MAD relaxed them, and then, with every mass set to 25 u, melted the middle of the stack at 5000 K, held it at 3200 K for 4.5 ps, cooled it to 1400 K in 9 ps and then to 100 K, and relaxed it. r²SCAN at 500 eV (PAW, Γ point, dipole correction) then relaxed it for up to 12 steps, towards 0.12 eV/Å. Atoms tagged 0 stayed where the potentials put them, and those tagged 2 moved as one body. The undoped stacks' and crystalline oxides' values were calculated beforehand in the DFT code, with the same PAW files. A threshold shift is the vacuum step of a blank, which is the same stack with a layer of HfO₂, less this stack's. The blank's layer has as many cations as this one. What HSE06 adds to the blank is taken from a blank with eight. No cell was tested for whether bonds still join the silica to the hafnia.", "check_against_measurements": "At this dose the method failed its check. With La, Al and Y, mean shifts from the blank were 0.165 V off, where predicting no shift gives 0.166, though the three came out in the measured order. From the stack with no layer, which wasn't the check's zero, they were 0.05 V off. The measured values were interpolated or scaled from other doses, and the other elements and quantities are unchecked at this one. No measured shift was compared for Sn.", "limits": "There is no silicon channel, gate metal or fixed charge, and the layer was put at the interface by hand. The potentials have no explicit long-range electrostatics. PET-MAD's energies favour large dipoles more than r²SCAN's do, so it probably exaggerates differences between layers. The slab's free faces can set its gap. The melt's height is fixed by an assumed volume for each oxide, which the added thickness mostly repeats.", "note": "This is one small glass. Its step scatters from glass to glass by 0.6 to 1.2 V, depending on the layer, so only the mean of many is a prediction. A state's shares are as the DFT code divides it among the atoms, and another division would give other shares.", "zero_of_the_shifts": "The blank only adds HfO₂ to HfO₂, which should shift nothing, yet its vacuum step lies 0.21 ± 0.05 V from that of the stack with no layer, for an unknown cause. So the zero of these shifts is unsure by about that much, and those from the blank were mostly more negative than the measured ones. This layer's mean shift is negative from the blank and positive from the stack with no layer, so the calculation doesn't show which way it moves a threshold.", "threshold_shift_of_all_cells_V": {"mean": -0.082, "standard_error": 0.066, "cells": 118, "mean_from_the_stack_with_no_layer": 0.111}, "r2SCAN": {"vacuum_step_hafnia_less_silica_eV": -1.399, "slab_gap_eV": 2.942, "highest_filled_state_shares": {"O": 0.94, "Si": 0.01, "Hf": 0.05, "Sn": 0.0}, "lowest_empty_state_shares": {"O": 0.54, "Si": 0.02, "Hf": 0.06, "Sn": 0.39}, "threshold_shift_V": 0.316, "largest_force_left_eV_per_angstrom": 0.116, "dopants": {"Sn": {"effective_coordination_number": 4.8, "oxygen_bond_angstrom": 2.006, "share_of_its_oxygens_on_Si": 0.42, "share_of_its_oxygens_on_Hf": 0.68}}, "Si_O_Si_bridges": 41, "oxygens_on_one_Si": 14, "O_O_bonds": 0}, "structure_from_the_learned_potentials": {"cell_angstrom": [10.5, 10.5, 28.0], "elements": "O O Si Si Si Si O Si O O O Si O O O O O O O O Si Si Si Si O O O O O O O Si O O O O O O Si O Si O O O Si Si Si Si O O Si Si Si O O O Si O O O O O O Si Si Si O O O O O O Hf O O O Hf O Hf O O Hf Hf O Hf O O O O Hf O Hf Hf O O O O O O O O O O O O O O O O Hf O O Hf Hf O Hf O O O O Hf Hf Hf O Hf Hf Hf Hf O O O O O O Hf O O O O Hf Hf O O Hf Sn Sn O O O O O O O O Sn Sn", "tags": "010000111110011101010010010000100010011011011011111011111011000100110000112111222221222122211122112221212111111212222112121212211211222112112121111111111111", "positions_angstrom": [[1.488, 1.186, 6.985], [3.694, 1.492, 9.936], [5.208, 3.607, 6.329], [2.001, 6.512, 8.55], [0.108, 1.765, 7.679], [2.524, 10.424, 6.759], [9.192, 2.976, 11.132], [8.726, 0.28, 12.353], [5.154, 5.382, 12.952], [3.524, 0.363, 12.953], [4.408, 3.011, 12.711], [10.142, 4.735, 7.979], [2.964, 9.984, 8.278], [9.145, 7.969, 10.307], [4.524, 9.584, 10.271], [8.278, 1.366, 13.45], [0.076, 7.246, 5.185], [8.624, 9.407, 13.135], [6.92, 10.474, 6.197], [5.823, 9.572, 12.57], [5.449, 0.636, 6.531], [6.545, 5.991, 6.47], [4.307, 5.852, 11.665], [3.738, 6.014, 6.194], [5.057, 3.62, 7.945], [6.754, 3.799, 9.911], [7.717, 6.801, 5.714], [5.443, 2.107, 5.852], [2.614, 6.814, 5.361], [1.752, 9.341, 5.827], [2.198, 7.203, 9.984], [5.653, 4.68, 9.008], [9.348, 0.839, 7.17], [1.266, 7.563, 7.554], [6.689, 8.23, 10.448], [9.539, 5.99, 7.159], [3.376, 6.123, 7.779], [0.196, 5.976, 11.063], [8.259, 4.083, 10.391], [9.103, 8.836, 6.3], [4.857, 10.305, 13.695], [0.173, 1.713, 9.307], [10.342, 3.314, 7.199], [10.224, 0.698, 11.811], [3.272, 8.101, 15.298], [9.23, 7.217, 6.114], [5.455, 3.906, 13.541], [5.39, 8.703, 11.268], [4.711, 5.266, 10.188], [9.05, 4.513, 9.095], [0.022, 2.007, 10.907], [4.172, 0.146, 9.156], [1.634, 6.66, 11.424], [3.933, 8.071, 16.806], [8.245, 5.416, 11.388], [1.311, 7.737, 12.567], [9.305, 6.742, 11.346], [7.96, 9.428, 8.394], [1.405, 2.638, 11.48], [8.027, 10.465, 10.861], [6.523, 4.466, 5.903], [3.907, 4.44, 5.766], [3.986, 0.092, 6.011], [7.982, 9.097, 9.98], [1.427, 7.761, 5.937], [8.323, 10.082, 6.968], [7.035, 3.593, 13.258], [2.729, 5.543, 11.868], [5.176, 6.732, 6.004], [1.083, 5.178, 8.59], [6.45, 5.825, 8.121], [5.37, 0.556, 8.151], [7.542, 1.626, 18.513], [7.387, 5.606, 17.14], [7.459, 4.168, 20.992], [0.201, 8.46, 17.9], [0.71, 7.209, 14.408], [0.182, 5.648, 16.982], [7.46, 7.949, 22.371], [0.465, 6.702, 20.79], [3.96, 4.173, 21.002], [5.71, 5.284, 21.276], [3.958, 7.952, 22.377], [4.129, 5.409, 17.024], [5.71, 0.04, 21.284], [0.46, 4.172, 21.002], [9.209, 1.403, 22.764], [5.528, 3.578, 15.164], [2.209, 1.408, 22.771], [3.959, 2.704, 22.395], [5.71, 1.405, 22.762], [0.624, 6.621, 18.663], [7.34, 6.82, 18.759], [2.222, 5.467, 19.197], [2.21, 9.1, 22.808], [2.21, 3.852, 22.815], [2.676, 6.74, 14.726], [7.991, 0.788, 16.67], [9.206, 3.848, 22.813], [0.462, 9.426, 20.992], [3.952, 1.454, 20.809], [6.964, 8.991, 15.984], [2.208, 6.657, 22.755], [1.852, 8.905, 15.554], [7.458, 1.45, 20.806], [5.572, 7.936, 18.68], [5.995, 0.256, 18.877], [5.707, 5.46, 19.181], [7.346, 6.268, 14.526], [9.099, 4.476, 17.096], [0.462, 0.375, 17.126], [3.948, 6.702, 20.791], [9.2, 9.583, 17.076], [0.462, 7.95, 22.376], [5.712, 9.096, 22.803], [2.21, 0.046, 21.289], [7.46, 9.423, 20.985], [9.617, 8.312, 15.44], [5.339, 2.784, 18.474], [3.958, 9.427, 20.992], [1.993, 9.456, 17.547], [0.46, 2.703, 22.396], [3.782, 1.608, 18.689], [9.211, 6.653, 22.744], [7.301, 2.123, 15.0], [9.21, 5.284, 21.276], [2.209, 5.29, 21.28], [3.918, 6.6, 18.585], [9.468, 2.943, 18.363], [5.713, 3.85, 22.814], [4.365, 9.0, 14.534], [2.124, 0.224, 19.216], [5.708, 6.656, 22.742], [0.461, 1.455, 20.809], [7.46, 2.701, 22.392], [2.362, 7.916, 18.771], [9.156, 0.412, 19.09], [9.208, 9.093, 22.801], [8.795, 3.699, 15.213], [8.585, 5.025, 13.666], [9.211, 0.04, 21.285], [2.184, 2.625, 18.281], [7.458, 6.696, 20.788], [0.486, 1.641, 18.679], [3.174, 1.868, 11.775], [5.538, 9.407, 17.337], [9.132, 7.053, 12.912], [4.513, 7.447, 11.691], [9.192, 5.726, 19.122], [10.48, 5.435, 14.195], [5.735, 0.836, 14.562], [8.121, 8.52, 18.286], [7.282, 3.067, 17.047], [3.88, 0.132, 17.271], [7.897, 8.141, 14.405], [5.698, 4.316, 17.183]]}, "structure_after_r2SCAN": {"cell_angstrom": [10.5, 10.5, 28.0], "elements": "O O Si Si Si Si O Si O O O Si O O O O O O O O Si Si Si Si O O O O O O O Si O O O O O O Si O Si O O O Si Si Si Si O O Si Si Si O O O Si O O O O O O Si Si Si O O O O O O Hf O O O Hf O Hf O O Hf Hf O Hf O O O O Hf O Hf Hf O O O O O O O O O O O O O O O O Hf O O Hf Hf O Hf O O O O Hf Hf Hf O Hf Hf Hf Hf O O O O O O Hf O O O O Hf Hf O O Hf Sn Sn O O O O O O O O Sn Sn", "tags": "010000111110011101010010010000100010011011011011111011111011000100110000112111222221222122211122112221212111111212222112121212211211222112112121111111111111", "positions_angstrom": [[1.488, 1.186, 6.985], [3.688, 1.47, 9.954], [5.208, 3.607, 6.329], [2.001, 6.512, 8.55], [0.108, 1.765, 7.679], [2.524, 10.424, 6.759], [9.156, 2.916, 11.125], [8.671, 0.136, 12.311], [5.123, 5.272, 12.913], [3.412, 0.234, 12.949], [4.363, 2.899, 12.646], [10.142, 4.735, 7.979], [2.964, 9.984, 8.278], [9.098, 7.906, 10.315], [4.5, 9.536, 10.232], [8.201, 1.197, 13.407], [0.076, 7.246, 5.185], [8.571, 9.239, 13.057], [6.92, 10.474, 6.197], [5.76, 9.505, 12.524], [5.449, 0.636, 6.531], [6.545, 5.991, 6.47], [4.272, 5.786, 11.648], [3.738, 6.014, 6.194], [5.057, 3.62, 7.945], [6.734, 3.756, 9.882], [7.717, 6.801, 5.714], [5.443, 2.107, 5.852], [2.614, 6.814, 5.361], [1.752, 9.341, 5.827], [2.181, 7.192, 9.986], [5.653, 4.68, 9.008], [9.348, 0.839, 7.17], [1.266, 7.563, 7.554], [6.635, 8.148, 10.394], [9.539, 5.99, 7.159], [3.376, 6.123, 7.779], [0.176, 5.903, 10.982], [8.239, 4.017, 10.353], [9.103, 8.836, 6.3], [4.753, 10.145, 13.661], [0.158, 1.685, 9.304], [10.342, 3.314, 7.199], [10.156, 0.584, 11.761], [3.201, 7.821, 15.151], [9.23, 7.217, 6.114], [5.436, 3.777, 13.448], [5.342, 8.632, 11.222], [4.706, 5.255, 10.168], [9.041, 4.47, 9.074], [-0.03, 1.921, 10.906], [4.172, 0.146, 9.156], [1.607, 6.573, 11.39], [3.879, 7.748, 16.648], [8.219, 5.349, 11.342], [1.271, 7.598, 12.567], [9.295, 6.654, 11.317], [7.96, 9.428, 8.394], [1.339, 2.529, 11.527], [7.944, 10.384, 10.837], [6.523, 4.466, 5.903], [3.907, 4.44, 5.766], [3.986, 0.092, 6.011], [7.934, 9.021, 9.954], [1.427, 7.761, 5.937], [8.323, 10.082, 6.968], [6.986, 3.423, 13.11], [2.699, 5.442, 11.796], [5.176, 6.732, 6.004], [1.083, 5.178, 8.59], [6.45, 5.825, 8.121], [5.37, 0.556, 8.151], [7.43, 1.327, 18.391], [7.268, 5.339, 16.989], [7.342, 3.805, 20.834], [0.093, 8.187, 17.806], [0.623, 6.902, 14.346], [0.035, 5.451, 16.774], [7.343, 7.586, 22.213], [0.347, 6.339, 20.632], [3.842, 3.81, 20.844], [5.593, 4.921, 21.117], [3.84, 7.588, 22.219], [3.997, 5.069, 16.888], [5.593, -0.323, 21.126], [0.342, 3.81, 20.843], [9.092, 1.04, 22.606], [5.524, 3.396, 15.058], [2.091, 1.044, 22.613], [3.842, 2.34, 22.237], [5.592, 1.042, 22.604], [0.511, 6.329, 18.508], [7.218, 6.523, 18.615], [2.091, 5.145, 19.03], [2.092, 8.737, 22.65], [2.092, 3.489, 22.656], [2.623, 6.452, 14.59], [7.896, 0.534, 16.557], [9.089, 3.485, 22.655], [0.345, 9.064, 20.834], [3.835, 1.091, 20.65], [6.871, 8.742, 15.847], [2.091, 6.294, 22.597], [1.771, 8.601, 15.428], [7.341, 1.087, 20.648], [5.455, 7.611, 18.548], [5.881, -0.084, 18.739], [5.597, 5.108, 19.022], [7.344, 6.041, 14.41], [8.992, 4.213, 17.016], [0.359, 0.076, 16.974], [3.83, 6.34, 20.633], [9.096, 9.304, 16.971], [0.344, 7.587, 22.218], [5.594, 8.733, 22.645], [2.092, -0.317, 21.131], [7.342, 9.06, 20.827], [9.542, 8.043, 15.358], [5.226, 2.43, 18.298], [3.84, 9.064, 20.834], [1.878, 9.159, 17.399], [0.342, 2.34, 22.238], [3.665, 1.274, 18.539], [9.093, 6.29, 22.585], [7.215, 1.903, 14.951], [9.092, 4.92, 21.117], [2.092, 4.927, 21.122], [3.791, 6.272, 18.427], [9.371, 2.629, 18.241], [5.595, 3.486, 22.656], [4.26, 8.788, 14.414], [2.012, -0.104, 19.069], [5.59, 6.293, 22.584], [0.344, 1.092, 20.651], [7.342, 2.338, 22.234], [2.26, 7.592, 18.59], [9.049, 0.08, 18.94], [9.091, 8.73, 22.643], [8.715, 3.476, 15.127], [8.571, 4.78, 13.564], [9.094, -0.323, 21.126], [2.074, 2.304, 18.161], [7.34, 6.333, 20.63], [0.379, 1.324, 18.538], [3.102, 1.754, 11.783], [5.432, 9.088, 17.197], [9.176, 6.898, 12.905], [4.474, 7.382, 11.688], [9.081, 5.386, 18.956], [10.493, 5.11, 13.981], [5.622, 0.646, 14.57], [8.006, 8.201, 18.14], [7.205, 2.824, 16.988], [3.766, -0.192, 17.122], [7.845, 7.924, 14.282], [5.593, 4.031, 17.084]]}, "run_times": ["melt and quench of 2 cells with the learned potential PET-MAD, 64 runs (156 atoms): 2,024 to 5,084 s each on 4 vCPUs (AMD EPYC, Intel Xeon).", "r²SCAN relaxation, 128 runs (156 atoms): 91 to 918 s each on 16 vCPUs (AMD EPYC, Intel Xeon).", "HSE06 single point, 4 runs (156 atoms): 401 to 711 s each on 16 vCPUs (AMD EPYC, Intel Xeon)."]}